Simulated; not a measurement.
{"material": "amorphous Al₀.₈Y₀.₂O₁.₂₉N₀.₁₄ on AlGaAs₂", "family": "amorphous insulators on silicon, germanium and other cubic channels", "design": {"channel": "AlGaAs2", "host": "Al", "guest": "Y", "share": 0.2, "nitrogen": 0.1}, "what": "one cell of amorphous Al₀.₈Y₀.₂O₁.₂₉N₀.₁₄", "formula": "Al39Y10N7O63", "method": "Quenched from the melt with the learned potential PET-MAD, which also gave the vibrations, and relaxed with its cell in r²SCAN (our DFT code). The gap with vibrations is from one snapshot, so its difference from the gap at rest is noisy. A gap is at Γ. It passes over one filled level for every 20 anions, and up to as many empty ones that are spread over fewer than ten atoms. Our DFT code is version 0.2.0, and VASP is version 6.6.1, in our patched build r10. PET-MAD gives forces in two ways, as the gradient of its energy and by a quicker direct prediction, which needn't agree with it. This cell was quenched with the gradient, and the glasses in the method's own check against measurements with the direct forces. The optical permittivity is from r²SCAN in VASP.", "check_against_measurements": {"summary": "This method failed its check, against internal photoemission from one group on 12 channels and photoemission from seven groups on silicon. Between channels, a change in the insulator's conduction edge over the channel's valence edge was 0.68 eV off (root mean square), where 0.5 was allowed and predicting no change gives 0.70. A change of insulator was 0.69 eV off for electrons, against 0.64, and 0.87 for holes, against 0.92. Without silica, both were about twice as far off as predicting no change. Against internal photoemission, the conduction edges of insulators other than silica lay 0.5 eV too low on silicon, on average, and 0.5 eV too high on germanium. Barriers for holes were 0.7 eV too high on average, and Al₂O₃'s and HfO₂'s on silicon 0.9 to 2.3 eV too high. Nine of the alloy channels weren't compared, SiGe among them. The channel's gap, which the barrier for electrons subtracts, is unchecked, as are the density, the permittivity and the bonds.", "properties": {}}, "caveats": ["By our own rule, a cell is partly crystallised if its cations' strongest Bragg peak is over half a perfect crystal's. Glassy ones have 0.15 to 0.4 of it, and some lie between.", "The hybrid's gaps of these glasses can miss those of real films by about 2 eV either way. Silica's is 9.9 eV against a measured 8.9 (Afanas'ev and Stesmans, 2000)."], "quench_ps": 13.8, "partly_crystallised": false, "density_g_cm3": 3.469, "optical_permittivity_zz": 3.065, "gap_ev": {"r2scan": 3.817, "hse06": 4.695, "dielectric_dependent_pbe0": 6.089, "dielectric_dependent_pbe0_with_vibrations": 5.752}, "cations": {"Al": {"anions_around": 4.231, "median_bond_angstrom": 1.792}, "Y": {"anions_around": 7.4, "median_bond_angstrom": 2.375}}, "largest_force_left_ev_angstrom": 0.035, "structure_from_learned_potential": {"lattice_angstrom": [[11.358, 0.0, 0.0], [0.0, 11.358, 0.0], [0.0, 0.0, 11.358]], "sites_fractional": [["O", 0.5561, 0.0927, 0.2376], ["O", 0.2977, 0.1472, 0.6658], ["Y", 0.0247, 0.7316, 0.4299], ["O", 0.8599, 0.7946, 0.6493], ["Al", 0.4006, 0.5034, 0.9124], ["Al", 0.1021, 0.4372, 0.3105], ["Al", 0.9279, 0.7191, 0.9218], ["Al", 0.0978, 0.0187, 0.4748], ["O", 0.3187, 0.2454, 0.4657], ["Y", 0.4197, 0.3979, 0.3905], ["O", 0.0832, 0.1569, 0.5624], ["Al", 0.7825, 0.3002, 0.7534], ["Y", 0.4989, 0.9003, 0.1916], ["O", 0.6336, 0.2912, 0.1043], ["Al", 0.2067, 0.2509, 0.5773], ["Al", 0.5016, 0.7123, 0.3969], ["Al", 0.6741, 0.3568, 0.4898], ["O", 0.4707, 0.1585, 0.9932], ["O", 0.4, 0.9497, 0.6485], ["Al", 0.6509, 0.6246, 0.8494], ["O", 0.4343, 0.5855, 0.3349], ["Al", 0.3182, 0.6884, 0.0738], ["O", 0.7095, 0.2633, 0.8833], ["Al", 0.5505, 0.9849, 0.6302], ["O", 0.1929, 0.8804, 0.7219], ["O", 0.5947, 0.0325, 0.7723], ["Al", 0.5388, 0.5659, 0.5977], ["Y", 0.2314, 0.1669, 0.2681], ["O", 0.4904, 0.62, 0.8747], ["O", 0.8394, 0.8616, 0.3821], ["O", 0.7029, 0.841, 0.1684], ["O", 0.4698, 0.9297, 0.9768], ["O", 0.2483, 0.4753, 0.2812], ["Al", 0.0109, 0.0448, 0.0801], ["O", 0.4148, 0.4732, 0.5979], ["O", 0.8691, 0.0157, 0.1624], ["O", 0.9566, 0.9784, 0.7559], ["O", 0.0453, 0.7473, 0.8247], ["O", 0.8907, 0.4209, 0.7958], ["Al", 0.6057, 0.132, 0.3792], ["Al", 0.0144, 0.8498, 0.6916], ["Al", 0.303, 0.9438, 0.0079], ["Y", 0.3067, 0.7868, 0.5632], ["Al", 0.7732, 0.7543, 0.2736], ["N", 0.1666, 0.4002, 0.6258], ["O", 0.4838, 0.7023, 0.5521], ["O", 0.2897, 0.4419, 0.8263], ["O", 0.6529, 0.5794, 0.699], ["Al", 0.2045, 0.7509, 0.816], ["N", 0.3827, 0.2929, 0.2095], ["Al", 0.7789, 0.9211, 0.0656], ["Al", 0.3635, 0.0983, 0.5181], ["Y", 0.2952, 0.2524, 0.8962], ["O", 0.6991, 0.3202, 0.6312], ["O", 0.9016, 0.2108, 0.716], ["O", 0.7899, 0.5927, 0.2468], ["O", 0.6196, 0.5047, 0.4703], ["O", 0.5737, 0.28, 0.4059], ["Al", 0.933, 0.5824, 0.174], ["Al", 0.7576, 0.5381, 0.3894], ["O", 0.8192, 0.6375, 0.8445], ["Al", 0.5015, 0.2086, 0.1408], ["O", 0.6666, 0.8928, 0.5958], ["Al", 0.0173, 0.3356, 0.7169], ["O", 0.0194, 0.4511, 0.1822], ["O", 0.0931, 0.2942, 0.359], ["O", 0.3437, 0.5331, 0.0535], ["O", 0.9477, 0.4029, 0.5858], ["O", 0.0572, 0.1802, 0.1416], ["Al", 0.8513, 0.4849, 0.9361], ["O", 0.8203, 0.6492, 0.4793], ["N", 0.2092, 0.699, 0.1848], ["O", 0.7987, 0.3882, 0.4018], ["Al", 0.2839, 0.0062, 0.7407], ["Al", 0.5538, 0.0489, 0.9232], ["O", 0.6516, 0.747, 0.379], ["O", 0.6923, 0.4941, 0.9465], ["Al", 0.7584, 0.7991, 0.5119], ["O", 0.4711, 0.3697, 0.9236], ["O", 0.2663, 0.6532, 0.7093], ["N", 0.2994, 0.7829, 0.9401], ["O", 0.1004, 0.235, 0.8127], ["O", 0.2133, 0.6664, 0.4485], ["Al", 0.2699, 0.912, 0.3078], ["Al", 0.9889, 0.1189, 0.8084], ["O", 0.115, 0.8741, 0.3176], ["Al", 0.8586, 0.008, 0.3254], ["Al", 0.2879, 0.645, 0.3139], ["Al", 0.6149, 0.3589, 0.9647], ["Al", 0.0671, 0.4995, 0.546], ["O", 0.0835, 0.9127, 0.0675], ["N", 0.2534, 0.0248, 0.4274], ["O", 0.6279, 0.7827, 0.8704], ["Y", 0.7932, 0.1944, 0.0493], ["Al", 0.3008, 0.4136, 0.1421], ["O", 0.9045, 0.3535, 0.0168], ["O", 0.0605, 0.8848, 0.5456], ["Al", 0.0439, 0.3271, 0.083], ["O", 0.955, 0.731, 0.22], ["N", 0.3935, 0.8182, 0.3496], ["O", 0.9867, 0.0691, 0.3781], ["O", 0.6953, 0.0271, 0.9897], ["O", 0.0279, 0.5328, 0.3989], ["Al", 0.4809, 0.7723, 0.9382], ["Y", 0.9323, 0.2436, 0.4561], ["O", 0.7597, 0.1124, 0.3841], ["O", 0.9407, 0.1034, 0.9546], ["O", 0.1956, 0.3413, 0.0476], ["Al", 0.2852, 0.4981, 0.6835], ["O", 0.4679, 0.7358, 0.0936], ["O", 0.5205, 0.0743, 0.5022], ["Al", 0.0935, 0.8065, 0.1793], ["Y", 0.7575, 0.905, 0.7841], ["Y", 0.8542, 0.5827, 0.6628], ["O", 0.8563, 0.8473, 0.9591], ["O", 0.0313, 0.6346, 0.6091], ["O", 0.2732, 0.0475, 0.889], ["O", 0.9342, 0.5957, 0.0197], ["N", 0.308, 0.9904, 0.1666]]}, "structure_after_r2scan": {"lattice_angstrom": [[11.304, 0.061, 0.194], [0.061, 11.301, 0.022], [0.194, 0.022, 11.421]], "sites_fractional": [["O", 0.5552, 0.0913, 0.2387], ["O", 0.2999, 0.1448, 0.6675], ["Y", 0.0257, 0.7338, 0.4299], ["O", 0.8601, 0.7945, 0.6482], ["Al", 0.3983, 0.502, 0.9086], ["Al", 0.101, 0.4402, 0.3087], ["Al", 0.9232, 0.7171, 0.9195], ["Al", 0.099, 0.0202, 0.4806], ["O", 0.3179, 0.2429, 0.4672], ["Y", 0.4171, 0.3971, 0.389], ["O", 0.0862, 0.1587, 0.5644], ["Al", 0.7823, 0.2994, 0.7507], ["Y", 0.4965, 0.8987, 0.1833], ["O", 0.6295, 0.2916, 0.1025], ["Al", 0.2091, 0.2505, 0.5845], ["Al", 0.504, 0.7104, 0.3961], ["Al", 0.6738, 0.3552, 0.4878], ["O", 0.4685, 0.1591, 0.9955], ["O", 0.4027, 0.9454, 0.6538], ["Al", 0.6481, 0.6242, 0.8483], ["O", 0.4389, 0.5832, 0.3348], ["Al", 0.3171, 0.6852, 0.0719], ["O", 0.7114, 0.2618, 0.883], ["Al", 0.5513, 0.987, 0.6331], ["O", 0.1922, 0.882, 0.7247], ["O", 0.5947, 0.0345, 0.7737], ["Al", 0.5391, 0.5664, 0.5986], ["Y", 0.2291, 0.1659, 0.2702], ["O", 0.4864, 0.6203, 0.8709], ["O", 0.8421, 0.8624, 0.3816], ["O", 0.7019, 0.8409, 0.1702], ["O", 0.4639, 0.9302, 0.9755], ["O", 0.249, 0.4768, 0.281], ["Al", 0.0128, 0.0466, 0.0764], ["O", 0.4171, 0.4711, 0.6003], ["O", 0.8728, 0.0126, 0.1624], ["O", 0.9543, 0.9776, 0.7529], ["O", 0.0439, 0.7458, 0.8243], ["O", 0.8892, 0.4198, 0.7962], ["Al", 0.6056, 0.1315, 0.3773], ["Al", 0.0143, 0.8458, 0.6914], ["Al", 0.2876, 0.9423, 0.0126], ["Y", 0.3033, 0.7889, 0.5621], ["Al", 0.7755, 0.7576, 0.2741], ["N", 0.1676, 0.402, 0.6274], ["O", 0.4814, 0.7018, 0.5502], ["O", 0.2859, 0.4421, 0.8276], ["O", 0.6523, 0.5794, 0.6981], ["Al", 0.2037, 0.7514, 0.8174], ["N", 0.3807, 0.2913, 0.2119], ["Al", 0.7791, 0.9222, 0.0671], ["Al", 0.3639, 0.0962, 0.5184], ["Y", 0.2961, 0.2517, 0.8969], ["O", 0.7047, 0.3143, 0.6263], ["O", 0.9046, 0.2111, 0.7135], ["O", 0.7935, 0.5955, 0.2496], ["O", 0.6242, 0.5058, 0.4722], ["O", 0.5738, 0.2808, 0.4054], ["Al", 0.9343, 0.5868, 0.1697], ["Al", 0.7639, 0.538, 0.3914], ["O", 0.8165, 0.6376, 0.8439], ["Al", 0.4999, 0.2056, 0.1416], ["O", 0.6686, 0.8945, 0.5977], ["Al", 0.0179, 0.3376, 0.7164], ["O", 0.0206, 0.4555, 0.1815], ["O", 0.0905, 0.2962, 0.3562], ["O", 0.3422, 0.5299, 0.0509], ["O", 0.9506, 0.4066, 0.5865], ["O", 0.0512, 0.1809, 0.1416], ["Al", 0.848, 0.4836, 0.9365], ["O", 0.8229, 0.6496, 0.4802], ["N", 0.2095, 0.6985, 0.187], ["O", 0.8026, 0.3861, 0.4001], ["Al", 0.285, 0.0047, 0.7454], ["Al", 0.5523, 0.048, 0.9251], ["O", 0.654, 0.7492, 0.3833], ["O", 0.6879, 0.4933, 0.9454], ["Al", 0.7579, 0.7991, 0.5112], ["O", 0.4705, 0.3677, 0.9165], ["O", 0.2658, 0.6538, 0.7094], ["N", 0.296, 0.7822, 0.9406], ["O", 0.101, 0.2349, 0.8089], ["O", 0.2144, 0.6648, 0.4497], ["Al", 0.2697, 0.9121, 0.3091], ["Al", 0.99, 0.1176, 0.8048], ["O", 0.114, 0.8767, 0.3154], ["Al", 0.8639, 0.0095, 0.3261], ["Al", 0.294, 0.6506, 0.3139], ["Al", 0.6118, 0.3569, 0.963], ["Al", 0.0719, 0.5034, 0.5455], ["O", 0.1003, 0.9196, 0.0647], ["N", 0.2565, 0.0188, 0.4322], ["O", 0.6258, 0.7826, 0.8689], ["Y", 0.7923, 0.1952, 0.0493], ["Al", 0.3005, 0.412, 0.1431], ["O", 0.9036, 0.3549, 0.0193], ["O", 0.0663, 0.8825, 0.5471], ["Al", 0.042, 0.3288, 0.0855], ["O", 0.9549, 0.737, 0.2116], ["N", 0.391, 0.8112, 0.3439], ["O", 0.9884, 0.0693, 0.3851], ["O", 0.6924, 0.0274, 0.9935], ["O", 0.0286, 0.5357, 0.4009], ["Al", 0.476, 0.774, 0.9344], ["Y", 0.9323, 0.2454, 0.4633], ["O", 0.7596, 0.1128, 0.381], ["O", 0.9426, 0.1019, 0.9525], ["O", 0.1965, 0.3384, 0.0512], ["Al", 0.2848, 0.4981, 0.6852], ["O", 0.4655, 0.7335, 0.0885], ["O", 0.5211, 0.0728, 0.5028], ["Al", 0.0969, 0.8099, 0.178], ["Y", 0.7571, 0.905, 0.7827], ["Y", 0.854, 0.5824, 0.6623], ["O", 0.856, 0.8479, 0.9585], ["O", 0.0324, 0.6381, 0.6099], ["O", 0.2682, 0.0481, 0.8923], ["O", 0.9309, 0.594, 0.0166], ["N", 0.3076, 0.9919, 0.1693]]}, "run_times": ["r²SCAN and HSE06 on the channel's crystal in our DFT code (8 atoms): 41 s on 16 vCPUs (AMD EPYC).", "melt and quench of the insulator on the channel with PET-MAD, 10 runs (245 atoms): 1,083 to 1,680 s each on 16 vCPUs (AMD EPYC).", "r²SCAN relaxation of the stack in our DFT code, 10 runs (245 atoms): 152 to 309 s each on 16 vCPUs (AMD EPYC, Intel Xeon).", "melt, quench and vibrations of the glass with PET-MAD, on its energy's gradient, 6 runs (119 atoms): 2,764 to 5,544 s each on 4 vCPUs (AMD EPYC, Intel Xeon).", "r²SCAN relaxation of the glass in our DFT code, 6 runs (119 atoms): 81 to 229 s each on 16 vCPUs (AMD EPYC, Intel Xeon).", "levels of the glass in our DFT code, once with HSE06 and twice with dielectric-dependent PBE0, 6 runs (119 atoms): 150 to 513 s each on 16 vCPUs (AMD EPYC, Intel Xeon)."]}